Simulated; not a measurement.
{"material": "amorphous Si₀.₉B₀.₁O₁.₉₅ on 4H-SiC", "family": "amorphous insulators on GaN and silicon carbide", "design": {"channel": "4H-SiC", "host": "Si", "guest": "B", "share": 0.1, "nitrogen": 0}, "what": "one periodic stack of amorphous Si₀.₉B₀.₁O₁.₉₅ and 4H-SiC(0001), with two interfaces", "formula": "B4C120H24O84Si153", "method": "Quenched from the melt with the learned potential PET-MAD, and partly relaxed in r²SCAN with the channel's inner planes held. The barriers use this stack's line-up, HSE06 edges for the channel, and dielectric-dependent PBE0 edges for the vibrating glass. The channel is two mirrored halves, whose backs are capped with hydrogen and face each other across a gap.", "check_against_measurements": {"summary": "Barriers for holes were compared with 18 photoemission values from three groups, mostly of simple oxides on GaN. A change of insulator within one group's values was 0.63 eV off, against 1.03 eV for predicting no change, but among the metal oxides alone it was hardly better than predicting no change. Barriers for electrons failed the same check (1.6 eV off, no better than no change), and oxynitrides, the interface's own dipole and the other properties are unchecked.", "properties": {"barrier for holes": {"bar": "missed, with an error in a change of 0.63 eV, where 0.5 was allowed and predicting no change gives 1.03", "least_change_taken_as_resolved": "0.65 eV"}}, "failed": {"barrier for electrons": "an error in a change of 1.63 eV, against a bar of 0.50 and 1.60 for predicting no change"}}, "known_limit": "Against 12 measured cases on GaN and SiC, ten of this method's conduction edges were within about 0.8 eV, as often high as low. MgO's was about 3 eV too low, and that of an oxide of Al and Ti 1.5 eV too high. So a change in the barrier for electrons between insulators was no better than predicting none.", "caveats": ["By our own rule, a cell is partly crystallised if its cations' strongest Bragg peak is over half a perfect crystal's. Glassy ones have 0.15 to 0.4 of it, and some lie between.", "The hybrid's gaps of these glasses can miss those of real films by about 2 eV either way. Silica's is 9.9 eV against a measured 8.9 (Afanas'ev and Stesmans, 2000), and MgO's barriers on GaN are 2.3 eV for holes and 0.1 for electrons, against a measured 1.2 and 2.8 (Supardan and colleagues, 2019)."], "against_photoemission": "This very pair wasn't compared. In the check's SiO₂ on 4H-SiC, the insulator's conduction edge over the channel's valence edge is 0.13 eV above one group's measured value, and the barrier for holes is 0.88 eV above one group's measured value. This design may miss by another amount.", "quench_ps": 13.8, "partly_crystallised": false, "strongest_bragg_peak_of_the_cations": 0.2, "barriers_ev": {"electrons": 2.97, "holes": 3.913}, "r2scan_gap_at_one_k_point_ev": 3.017, "largest_force_left_ev_angstrom": 0.049, "structure_from_learned_potential": {"lattice_angstrom": [[9.228, 5.328, 0.0], [-9.228, 5.328, 0.0], [0.0, 0.0, 46.077]], "sites_fractional": [["Si", 0.0044, 0.5049, 0.5945], ["Si", 0.1639, 0.8371, 0.5941], ["Si", 0.0048, 0.0087, 0.596], ["Si", 0.1659, 0.3347, 0.5923], ["Si", 0.3312, 0.6673, 0.594], ["Si", 0.3324, 0.1726, 0.5955], ["Si", 0.5008, 0.5029, 0.5926], ["Si", 0.6669, 0.8323, 0.5945], ["Si", 0.4967, 0.9959, 0.5983], ["Si", 0.675, 0.3379, 0.5962], ["Si", 0.8331, 0.6698, 0.593], ["Si", 0.8292, 0.1684, 0.5962], ["C", 0.1672, 0.6713, 0.5804], ["C", 0.3348, 0.0038, 0.583], ["C", 0.1678, 0.1688, 0.5796], ["C", 0.3329, 0.502, 0.5802], ["C", 0.5002, 0.8346, 0.5822], ["C", 0.5041, 0.335, 0.5824], ["C", 0.667, 0.6689, 0.579], ["C", 0.8342, 0.0033, 0.5829], ["C", 0.6623, 0.1649, 0.5825], ["C", 0.837, 0.5035, 0.5811], ["C", 0.9993, 0.839, 0.5812], ["C", 0.9969, 0.3341, 0.5813], ["Si", 0.1665, 0.6674, 0.5398], ["Si", 0.3343, 0.001, 0.5409], ["Si", 0.1667, 0.1664, 0.5395], ["Si", 0.3334, 0.5005, 0.5396], ["Si", 0.5001, 0.834, 0.5406], ["Si", 0.5009, 0.3331, 0.5405], ["Si", 0.6667, 0.6672, 0.5392], ["Si", 0.8338, 0.0008, 0.5408], ["Si", 0.6651, 0.1657, 0.5409], ["Si", 0.8338, 0.5002, 0.5401], ["Si", 0.9999, 0.8348, 0.5401], ["Si", 0.9987, 0.333, 0.5402], ["C", 0.1667, 0.5, 0.5266], ["C", 0.3333, 0.8333, 0.5266], ["C", 0.1667, 1.0, 0.5266], ["C", 0.3333, 0.3333, 0.5266], ["C", 0.5, 0.6667, 0.5266], ["C", 0.5, 0.1667, 0.5266], ["C", 0.6667, 0.5, 0.5266], ["C", 0.8333, 0.8333, 0.5266], ["C", 0.6667, 1.0, 0.5266], ["C", 0.8333, 0.3333, 0.5266], ["C", 0.0, 0.6667, 0.5266], ["C", 0.0, 0.1667, 0.5266], ["Si", 0.1667, 0.5, 0.4855], ["Si", 0.3333, 0.8333, 0.4855], ["Si", 0.1667, 1.0, 0.4855], ["Si", 0.3333, 0.3333, 0.4855], ["Si", 0.5, 0.6667, 0.4855], ["Si", 0.5, 0.1667, 0.4855], ["Si", 0.6667, 0.5, 0.4855], ["Si", 0.8333, 0.8333, 0.4855], ["Si", 0.6667, 1.0, 0.4855], ["Si", 0.8333, 0.3333, 0.4855], ["Si", 0.0, 0.6667, 0.4855], ["Si", 0.0, 0.1667, 0.4855], ["C", 0.1667, 0.6667, 0.4718], ["C", 0.3333, 0.0, 0.4718], ["C", 0.1667, 0.1667, 0.4718], ["C", 0.3333, 0.5, 0.4718], ["C", 0.5, 0.8333, 0.4718], ["C", 0.5, 0.3333, 0.4718], ["C", 0.6667, 0.6667, 0.4718], ["C", 0.8333, 0.0, 0.4718], ["C", 0.6667, 0.1667, 0.4718], ["C", 0.8333, 0.5, 0.4718], ["C", 0.0, 0.8333, 0.4718], ["C", 0.0, 0.3333, 0.4718], ["Si", 0.1667, 0.6667, 0.4308], ["Si", 0.3333, 0.0, 0.4308], ["Si", 0.1667, 0.1667, 0.4308], ["Si", 0.3333, 0.5, 0.4308], ["Si", 0.5, 0.8333, 0.4308], ["Si", 0.5, 0.3333, 0.4308], ["Si", 0.6667, 0.6667, 0.4308], ["Si", 0.8333, 0.0, 0.4308], ["Si", 0.6667, 0.1667, 0.4308], ["Si", 0.8333, 0.5, 0.4308], ["Si", 0.0, 0.8333, 0.4308], ["Si", 0.0, 0.3333, 0.4308], ["C", 1.0, 0.5, 0.4173], ["C", 0.1667, 0.8333, 0.4173], ["C", 0.0, 0.0, 0.4173], ["C", 0.1667, 0.3333, 0.4173], ["C", 0.3333, 0.6667, 0.4173], ["C", 0.3333, 0.1667, 0.4173], ["C", 0.5, 0.5, 0.4173], ["C", 0.6667, 0.8333, 0.4173], ["C", 0.5, 1.0, 0.4173], ["C", 0.6667, 0.3333, 0.4173], ["C", 0.8333, 0.6667, 0.4173], ["C", 0.8333, 0.1667, 0.4173], ["Si", 1.0, 0.5, 0.3762], ["Si", 0.1667, 0.8333, 0.3762], ["Si", 0.0, 0.0, 0.3762], ["Si", 0.1667, 0.3333, 0.3762], ["Si", 0.3333, 0.6667, 0.3762], ["Si", 0.3333, 0.1667, 0.3762], ["Si", 0.5, 0.5, 0.3762], ["Si", 0.6667, 0.8333, 0.3762], ["Si", 0.5, 1.0, 0.3762], ["Si", 0.6667, 0.3333, 0.3762], ["Si", 0.8333, 0.6667, 0.3762], ["Si", 0.8333, 0.1667, 0.3762], ["C", 0.1667, 0.6667, 0.3625], ["C", 0.3333, 0.0, 0.3625], ["C", 0.1667, 0.1667, 0.3625], ["C", 0.3333, 0.5, 0.3625], ["C", 0.5, 0.8333, 0.3625], ["C", 0.5, 0.3333, 0.3625], ["C", 0.6667, 0.6667, 0.3625], ["C", 0.8333, 0.0, 0.3625], ["C", 0.6667, 0.1667, 0.3625], ["C", 0.8333, 0.5, 0.3625], ["C", 0.0, 0.8333, 0.3625], ["C", 0.0, 0.3333, 0.3625], ["H", 0.1667, 0.6667, 0.3393], ["H", 0.3333, 0.0, 0.3393], ["H", 0.1667, 0.1667, 0.3393], ["H", 0.3333, 0.5, 0.3393], ["H", 0.5, 0.8333, 0.3393], ["H", 0.5, 0.3333, 0.3393], ["H", 0.6667, 0.6667, 0.3393], ["H", 0.8333, 0.0, 0.3393], ["H", 0.6667, 0.1667, 0.3393], ["H", 0.8333, 0.5, 0.3393], ["H", 0.0, 0.8333, 0.3393], ["H", 0.0, 0.3333, 0.3393], ["Si", 0.9984, 0.5017, 0.0004], ["Si", 0.1635, 0.8357, 0.0019], ["Si", 0.0003, 0.0028, 0.0024], ["Si", 0.1667, 0.3337, 0.0007], ["Si", 0.3292, 0.6664, 0.9994], ["Si", 0.3294, 0.1659, 0.9999], ["Si", 0.5076, 0.511, 0.9973], ["Si", 0.6671, 0.8363, 0.9985], ["Si", 0.4979, 0.0099, 0.998], ["Si", 0.6682, 0.3387, 0.0009], ["Si", 0.8371, 0.6738, 0.0015], ["Si", 0.8331, 0.1734, 0.9996], ["C", 0.1648, 0.668, 0.0135], ["C", 0.3324, 0.002, 0.014], ["C", 0.1674, 0.1691, 0.0146], ["C", 0.3367, 0.5029, 0.0125], ["C", 0.4988, 0.8385, 0.011], ["C", 0.499, 0.3379, 0.0115], ["C", 0.6686, 0.672, 0.0136], ["C", 0.8315, 0.0047, 0.0126], ["C", 0.6656, 0.1697, 0.0137], ["C", 0.8339, 0.5046, 0.0144], ["C", 0.0001, 0.8368, 0.0163], ["C", 0.0008, 0.3363, 0.014], ["Si", 0.1662, 0.6665, 0.0547], ["Si", 0.3335, 0.0004, 0.0548], ["Si", 0.1671, 0.167, 0.0551], ["Si", 0.3345, 0.5006, 0.0541], ["Si", 0.4999, 0.8347, 0.0536], ["Si", 0.4997, 0.3346, 0.0539], ["Si", 0.6666, 0.6674, 0.0545], ["Si", 0.8324, 0.0007, 0.0543], ["Si", 0.6662, 0.1667, 0.0545], ["Si", 0.8336, 0.5008, 0.055], ["Si", 1.0, 0.8337, 0.0559], ["Si", 1.0, 0.3337, 0.0548], ["C", 0.1667, 0.5, 0.0682], ["C", 0.3333, 0.8333, 0.0682], ["C", 0.1667, 1.0, 0.0682], ["C", 0.3333, 0.3333, 0.0682], ["C", 0.5, 0.6667, 0.0682], ["C", 0.5, 0.1667, 0.0682], ["C", 0.6667, 0.5, 0.0682], ["C", 0.8333, 0.8333, 0.0682], ["C", 0.6667, 1.0, 0.0682], ["C", 0.8333, 0.3333, 0.0682], ["C", 0.0, 0.6667, 0.0682], ["C", 0.0, 0.1667, 0.0682], ["Si", 0.1667, 0.5, 0.1093], ["Si", 0.3333, 0.8333, 0.1093], ["Si", 0.1667, 1.0, 0.1093], ["Si", 0.3333, 0.3333, 0.1093], ["Si", 0.5, 0.6667, 0.1093], ["Si", 0.5, 0.1667, 0.1093], ["Si", 0.6667, 0.5, 0.1093], ["Si", 0.8333, 0.8333, 0.1093], ["Si", 0.6667, 1.0, 0.1093], ["Si", 0.8333, 0.3333, 0.1093], ["Si", 0.0, 0.6667, 0.1093], ["Si", 0.0, 0.1667, 0.1093], ["C", 0.1667, 0.6667, 0.123], ["C", 0.3333, 0.0, 0.123], ["C", 0.1667, 0.1667, 0.123], ["C", 0.3333, 0.5, 0.123], ["C", 0.5, 0.8333, 0.123], ["C", 0.5, 0.3333, 0.123], ["C", 0.6667, 0.6667, 0.123], ["C", 0.8333, 0.0, 0.123], ["C", 0.6667, 0.1667, 0.123], ["C", 0.8333, 0.5, 0.123], ["C", 0.0, 0.8333, 0.123], ["C", 0.0, 0.3333, 0.123], ["Si", 0.1667, 0.6667, 0.1639], ["Si", 0.3333, 0.0, 0.1639], ["Si", 0.1667, 0.1667, 0.1639], ["Si", 0.3333, 0.5, 0.1639], ["Si", 0.5, 0.8333, 0.1639], ["Si", 0.5, 0.3333, 0.1639], ["Si", 0.6667, 0.6667, 0.1639], ["Si", 0.8333, 0.0, 0.1639], ["Si", 0.6667, 0.1667, 0.1639], ["Si", 0.8333, 0.5, 0.1639], ["Si", 0.0, 0.8333, 0.1639], ["Si", 0.0, 0.3333, 0.1639], ["C", 1.0, 0.5, 0.1775], ["C", 0.1667, 0.8333, 0.1775], ["C", 0.0, 0.0, 0.1775], ["C", 0.1667, 0.3333, 0.1775], ["C", 0.3333, 0.6667, 0.1775], ["C", 0.3333, 0.1667, 0.1775], ["C", 0.5, 0.5, 0.1775], ["C", 0.6667, 0.8333, 0.1775], ["C", 0.5, 1.0, 0.1775], ["C", 0.6667, 0.3333, 0.1775], ["C", 0.8333, 0.6667, 0.1775], ["C", 0.8333, 0.1667, 0.1775], ["Si", 1.0, 0.5, 0.2186], ["Si", 0.1667, 0.8333, 0.2186], ["Si", 0.0, 0.0, 0.2186], ["Si", 0.1667, 0.3333, 0.2186], ["Si", 0.3333, 0.6667, 0.2186], ["Si", 0.3333, 0.1667, 0.2186], ["Si", 0.5, 0.5, 0.2186], ["Si", 0.6667, 0.8333, 0.2186], ["Si", 0.5, 1.0, 0.2186], ["Si", 0.6667, 0.3333, 0.2186], ["Si", 0.8333, 0.6667, 0.2186], ["Si", 0.8333, 0.1667, 0.2186], ["C", 0.1667, 0.6667, 0.2323], ["C", 0.3333, 0.0, 0.2323], ["C", 0.1667, 0.1667, 0.2323], ["C", 0.3333, 0.5, 0.2323], ["C", 0.5, 0.8333, 0.2323], ["C", 0.5, 0.3333, 0.2323], ["C", 0.6667, 0.6667, 0.2323], ["C", 0.8333, 0.0, 0.2323], ["C", 0.6667, 0.1667, 0.2323], ["C", 0.8333, 0.5, 0.2323], ["C", 0.0, 0.8333, 0.2323], ["C", 0.0, 0.3333, 0.2323], ["H", 0.1667, 0.6667, 0.2555], ["H", 0.3333, 0.0, 0.2555], ["H", 0.1667, 0.1667, 0.2555], ["H", 0.3333, 0.5, 0.2555], ["H", 0.5, 0.8333, 0.2555], ["H", 0.5, 0.3333, 0.2555], ["H", 0.6667, 0.6667, 0.2555], ["H", 0.8333, 0.0, 0.2555], ["H", 0.6667, 0.1667, 0.2555], ["H", 0.8333, 0.5, 0.2555], ["H", 0.0, 0.8333, 0.2555], ["H", 0.0, 0.3333, 0.2555], ["O", 0.3028, 0.96, 0.9202], ["O", 0.6505, 0.4655, 0.7164], ["O", 0.7211, 0.1937, 0.7971], ["Si", 0.1756, 0.9876, 0.7504], ["B", 0.1306, 0.4332, 0.8202], ["Si", 0.0042, 0.8475, 0.954], ["O", 0.8114, 0.5912, 0.7608], ["O", 0.4444, 0.5579, 0.7654], ["Si", 0.3824, 0.5617, 0.7968], ["O", 0.0248, 0.5117, 0.63], ["O", 0.3795, 0.3386, 0.873], ["O", 0.4707, 0.9641, 0.8246], ["Si", 0.3931, 0.8831, 0.7318], ["Si", 0.5069, 0.0196, 0.8581], ["O", 0.0054, 0.4366, 0.817], ["O", 0.3068, 0.6488, 0.9648], ["O", 0.0658, 0.3486, 0.7185], ["Si", 0.7294, 0.4347, 0.7435], ["O", 0.4094, 0.7223, 0.8025], ["O", 0.3191, 0.1476, 0.9646], ["O", 0.47, 0.2305, 0.9191], ["O", 0.0062, 0.87, 0.9198], ["O", 0.4872, 0.9722, 0.6342], ["O", 0.7216, 0.7243, 0.9138], ["Si", 0.4262, 0.608, 0.7332], ["O", 0.827, 0.3615, 0.7335], ["O", 0.2289, 0.6861, 0.9133], ["B", 0.9733, 0.1591, 0.9003], ["Si", 0.8053, 0.1027, 0.8003], ["Si", 0.8865, 0.7574, 0.749], ["O", 0.6572, 0.6306, 0.6734], ["O", 0.1772, 0.2357, 0.6781], ["O", 0.8576, 0.7361, 0.7139], ["Si", 0.6054, 0.6903, 0.9397], ["O", 0.1599, 0.3152, 0.9661], ["O", 0.8308, 0.199, 0.964], ["Si", 0.1922, 0.3785, 0.6955], ["Si", 0.1707, 0.5898, 0.6502], ["Si", 0.8752, 0.7579, 0.8991], ["O", 0.474, 0.2023, 0.813], ["O", 0.6888, 0.3451, 0.9656], ["O", 0.0017, 0.9866, 0.9675], ["Si", 0.8393, 0.1244, 0.8648], ["O", 0.9304, 0.1371, 0.7766], ["B", 0.1447, 0.3146, 0.9369], ["O", 0.0611, 0.1848, 0.9231], ["O", 0.9252, 0.8121, 0.8655], ["O", 0.0861, 0.0677, 0.7373], ["O", 0.8596, 0.6994, 0.9661], ["O", 0.2114, 0.441, 0.9221], ["O", 0.7498, 0.4294, 0.8168], ["O", 0.6002, 0.1693, 0.6716], ["O", 0.2083, 0.4566, 0.7952], ["Si", 0.1722, 0.1937, 0.644], ["O", 0.8119, 0.1715, 0.6318], ["O", 0.4428, 0.5046, 0.8234], ["O", 0.9636, 0.2619, 0.8836], ["Si", 0.2942, 0.1126, 0.8118], ["O", 0.8742, 0.6077, 0.905], ["O", 0.5913, 0.6898, 0.7216], ["O", 0.4318, 0.8849, 0.8802], ["O", 0.0316, 0.0422, 0.6316], ["O", 0.9954, 0.6777, 0.827], ["Si", 0.8066, 0.4484, 0.8921], ["O", 0.6667, 0.8075, 0.6299], ["Si", 0.3176, 0.3715, 0.8431], ["Si", 0.8923, 0.2768, 0.7146], ["Si", 0.687, 0.6279, 0.7067], ["Si", 0.6646, 0.6594, 0.6402], ["O", 0.6123, 0.3233, 0.7662], ["O", 0.0503, 0.8275, 0.7602], ["O", 0.3134, 0.188, 0.6308], ["O", 0.1784, 0.9609, 0.8284], ["O", 0.4753, 0.9349, 0.6999], ["O", 0.8998, 0.4574, 0.8643], ["Si", 0.2805, 0.8367, 0.8971], ["Si", 0.9113, 0.5026, 0.8308], ["O", 0.3407, 0.4632, 0.7135], ["O", 0.8134, 0.3448, 0.9172], ["O", 0.2654, 0.0842, 0.7775], ["O", 0.3126, 0.6591, 0.6291], ["O", 0.4903, 0.0398, 0.9626], ["Si", 0.7517, 0.2524, 0.6537], ["O", 0.4703, 0.9379, 0.7642], ["O", 0.1418, 0.8359, 0.9666], ["O", 0.6451, 0.3956, 0.8804], ["O", 0.2479, 0.2246, 0.8241], ["O", 0.6663, 0.8254, 0.9629], ["O", 0.8713, 0.0242, 0.8885], ["O", 0.8467, 0.1073, 0.7239], ["O", 0.176, 0.7213, 0.6693], ["Si", 0.8287, 0.3431, 0.9515], ["O", 0.8829, 0.1231, 0.8315], ["O", 0.8128, 0.6681, 0.6281], ["O", 0.8346, 0.876, 0.7562], ["O", 0.3521, 0.711, 0.7325], ["O", 0.4693, 0.6745, 0.9213], ["Si", 0.4797, 0.2714, 0.8849], ["O", 0.7122, 0.3488, 0.6313], ["Si", 0.6357, 0.2848, 0.799], ["Si", 0.3028, 0.6105, 0.9307], ["Si", 0.9263, 0.0487, 0.7472], ["O", 0.536, 0.544, 0.9617], ["O", 0.1611, 0.8075, 0.8731], ["Si", 0.5045, 0.8926, 0.7963], ["O", 0.8659, 0.304, 0.6806], ["O", 0.9764, 0.4817, 0.9648], ["O", 0.1475, 0.8379, 0.6289], ["O", 0.4435, 0.126, 0.8666], ["O", 0.2801, 0.9471, 0.7309], ["O", 0.1878, 0.4873, 0.6724], ["O", 0.6736, 0.9366, 0.7973], ["B", 0.2042, 0.8468, 0.6557], ["Si", 0.3986, 0.0936, 0.9415], ["O", 0.1872, 0.412, 0.8457], ["Si", 0.465, 0.0089, 0.6692], ["Si", 0.065, 0.8203, 0.8478], ["O", 0.1662, 0.3259, 0.6274], ["O", 0.2991, 0.9777, 0.6678], ["O", 0.6793, 0.1046, 0.8646], ["O", 0.5172, 0.521, 0.6277]]}, "structure_after_r2scan": {"lattice_angstrom": [[9.228, 5.328, 0.0], [-9.228, 5.328, 0.0], [0.0, 0.0, 46.077]], "sites_fractional": [["Si", 0.0048, 0.5013, 0.5947], ["Si", 0.1641, 0.8336, 0.5945], ["Si", 0.0039, 0.0043, 0.5954], ["Si", 0.1658, 0.3313, 0.5922], ["Si", 0.3313, 0.6641, 0.5941], ["Si", 0.3325, 0.1689, 0.5952], ["Si", 0.5005, 0.4995, 0.5929], ["Si", 0.6669, 0.8291, 0.5946], ["Si", 0.4974, 0.9929, 0.5977], ["Si", 0.6754, 0.3339, 0.5966], ["Si", 0.8329, 0.6661, 0.5932], ["Si", 0.8295, 0.1644, 0.5958], ["C", 0.1674, 0.6685, 0.5805], ["C", 0.3346, 0.0005, 0.583], ["C", 0.1677, 0.1659, 0.5794], ["C", 0.3329, 0.4991, 0.5803], ["C", 0.5002, 0.8313, 0.5821], ["C", 0.5044, 0.3322, 0.5826], ["C", 0.6669, 0.6657, 0.5791], ["C", 0.8336, 0.9997, 0.5827], ["C", 0.6628, 0.1622, 0.5823], ["C", 0.8371, 0.5004, 0.5815], ["C", 0.9994, 0.8353, 0.5814], ["C", 0.9972, 0.3312, 0.5812], ["Si", 0.1665, 0.667, 0.5399], ["Si", 0.3341, 0.0004, 0.5409], ["Si", 0.1667, 0.166, 0.5395], ["Si", 0.3334, 0.5001, 0.5397], ["Si", 0.5001, 0.8332, 0.5406], ["Si", 0.5012, 0.3326, 0.5407], ["Si", 0.6666, 0.6667, 0.5393], ["Si", 0.8335, 0.0, 0.5407], ["Si", 0.6652, 0.1654, 0.5409], ["Si", 0.8339, 0.4997, 0.5403], ["Si", 0.9998, 0.8341, 0.5402], ["Si", 0.9988, 0.3326, 0.5402], ["C", 0.1667, 0.5, 0.5266], ["C", 0.3333, 0.8333, 0.5266], ["C", 0.1667, 1.0, 0.5266], ["C", 0.3333, 0.3333, 0.5266], ["C", 0.5, 0.6667, 0.5266], ["C", 0.5, 0.1667, 0.5266], ["C", 0.6667, 0.5, 0.5266], ["C", 0.8333, 0.8333, 0.5266], ["C", 0.6667, 1.0, 0.5266], ["C", 0.8333, 0.3333, 0.5266], ["C", 0.0, 0.6667, 0.5266], ["C", 0.0, 0.1667, 0.5266], ["Si", 0.1667, 0.5, 0.4855], ["Si", 0.3333, 0.8333, 0.4855], ["Si", 0.1667, 1.0, 0.4855], ["Si", 0.3333, 0.3333, 0.4855], ["Si", 0.5, 0.6667, 0.4855], ["Si", 0.5, 0.1667, 0.4855], ["Si", 0.6667, 0.5, 0.4855], ["Si", 0.8333, 0.8333, 0.4855], ["Si", 0.6667, 1.0, 0.4855], ["Si", 0.8333, 0.3333, 0.4855], ["Si", 0.0, 0.6667, 0.4855], ["Si", 0.0, 0.1667, 0.4855], ["C", 0.1667, 0.6667, 0.4718], ["C", 0.3333, 0.0, 0.4718], ["C", 0.1667, 0.1667, 0.4718], ["C", 0.3333, 0.5, 0.4718], ["C", 0.5, 0.8333, 0.4718], ["C", 0.5, 0.3333, 0.4718], ["C", 0.6667, 0.6667, 0.4718], ["C", 0.8333, 0.0, 0.4718], ["C", 0.6667, 0.1667, 0.4718], ["C", 0.8333, 0.5, 0.4718], ["C", 0.0, 0.8333, 0.4718], ["C", 0.0, 0.3333, 0.4718], ["Si", 0.1667, 0.6667, 0.4308], ["Si", 0.3333, 0.0, 0.4308], ["Si", 0.1667, 0.1667, 0.4308], ["Si", 0.3333, 0.5, 0.4308], ["Si", 0.5, 0.8333, 0.4308], ["Si", 0.5, 0.3333, 0.4308], ["Si", 0.6667, 0.6667, 0.4308], ["Si", 0.8333, 0.0, 0.4308], ["Si", 0.6667, 0.1667, 0.4308], ["Si", 0.8333, 0.5, 0.4308], ["Si", 0.0, 0.8333, 0.4308], ["Si", 0.0, 0.3333, 0.4308], ["C", 1.0, 0.5, 0.4173], ["C", 0.1667, 0.8333, 0.4173], ["C", 0.0, 0.0, 0.4173], ["C", 0.1667, 0.3333, 0.4173], ["C", 0.3333, 0.6667, 0.4173], ["C", 0.3333, 0.1667, 0.4173], ["C", 0.5, 0.5, 0.4173], ["C", 0.6667, 0.8333, 0.4173], ["C", 0.5, 1.0, 0.4173], ["C", 0.6667, 0.3333, 0.4173], ["C", 0.8333, 0.6667, 0.4173], ["C", 0.8333, 0.1667, 0.4173], ["Si", 1.0, 0.5, 0.3762], ["Si", 0.1667, 0.8333, 0.3762], ["Si", 0.0, 0.0, 0.3762], ["Si", 0.1667, 0.3333, 0.3762], ["Si", 0.3333, 0.6667, 0.3762], ["Si", 0.3333, 0.1667, 0.3762], ["Si", 0.5, 0.5, 0.3762], ["Si", 0.6667, 0.8333, 0.3762], ["Si", 0.5, 1.0, 0.3762], ["Si", 0.6667, 0.3333, 0.3762], ["Si", 0.8333, 0.6667, 0.3762], ["Si", 0.8333, 0.1667, 0.3762], ["C", 0.1667, 0.6667, 0.3625], ["C", 0.3333, 0.0, 0.3625], ["C", 0.1667, 0.1667, 0.3625], ["C", 0.3333, 0.5, 0.3625], ["C", 0.5, 0.8333, 0.3625], ["C", 0.5, 0.3333, 0.3625], ["C", 0.6667, 0.6667, 0.3625], ["C", 0.8333, 0.0, 0.3625], ["C", 0.6667, 0.1667, 0.3625], ["C", 0.8333, 0.5, 0.3625], ["C", 0.0, 0.8333, 0.3625], ["C", 0.0, 0.3333, 0.3625], ["H", 0.1667, 0.6667, 0.3393], ["H", 0.3333, 0.0, 0.3393], ["H", 0.1667, 0.1667, 0.3393], ["H", 0.3333, 0.5, 0.3393], ["H", 0.5, 0.8333, 0.3393], ["H", 0.5, 0.3333, 0.3393], ["H", 0.6667, 0.6667, 0.3393], ["H", 0.8333, 0.0, 0.3393], ["H", 0.6667, 0.1667, 0.3393], ["H", 0.8333, 0.5, 0.3393], ["H", 0.0, 0.8333, 0.3393], ["H", 0.0, 0.3333, 0.3393], ["Si", 0.9973, 0.4984, 0.0003], ["Si", 0.1632, 0.8328, 0.0019], ["Si", 0.9999, 1.0, 0.002], ["Si", 0.1653, 0.3302, 0.0007], ["Si", 0.3285, 0.6627, 0.9994], ["Si", 0.3292, 0.1624, 0.9996], ["Si", 0.5069, 0.5076, 0.9975], ["Si", 0.6667, 0.833, 0.9985], ["Si", 0.4973, 0.0055, 0.9984], ["Si", 0.6672, 0.3354, 0.0008], ["Si", 0.8362, 0.6705, 0.0016], ["Si", 0.8323, 0.1701, 0.9998], ["C", 0.1645, 0.6654, 0.0133], ["C", 0.3319, 0.9992, 0.0141], ["C", 0.1671, 0.1663, 0.0143], ["C", 0.3355, 0.4996, 0.0125], ["C", 0.4983, 0.835, 0.0109], ["C", 0.4983, 0.3349, 0.0114], ["C", 0.6681, 0.6693, 0.0137], ["C", 0.8313, 0.0019, 0.0124], ["C", 0.6647, 0.1668, 0.0138], ["C", 0.833, 0.5019, 0.0143], ["C", 0.9997, 0.8344, 0.0162], ["C", 0.0004, 0.3338, 0.014], ["Si", 0.1659, 0.6659, 0.0546], ["Si", 0.3332, 0.9998, 0.0547], ["Si", 0.1671, 0.1664, 0.0549], ["Si", 0.3342, 0.4998, 0.054], ["Si", 0.4997, 0.8339, 0.0535], ["Si", 0.4995, 0.3339, 0.0538], ["Si", 0.6666, 0.6669, 0.0545], ["Si", 0.8324, 0.0002, 0.0542], ["Si", 0.666, 0.1662, 0.0545], ["Si", 0.8334, 0.5004, 0.0549], ["Si", 0.9999, 0.8333, 0.0558], ["Si", 0.9999, 0.3333, 0.0547], ["C", 0.1667, 0.5, 0.0682], ["C", 0.3333, 0.8333, 0.0682], ["C", 0.1667, 1.0, 0.0682], ["C", 0.3333, 0.3333, 0.0682], ["C", 0.5, 0.6667, 0.0682], ["C", 0.5, 0.1667, 0.0682], ["C", 0.6667, 0.5, 0.0682], ["C", 0.8333, 0.8333, 0.0682], ["C", 0.6667, 1.0, 0.0682], ["C", 0.8333, 0.3333, 0.0682], ["C", 0.0, 0.6667, 0.0682], ["C", 0.0, 0.1667, 0.0682], ["Si", 0.1667, 0.5, 0.1093], ["Si", 0.3333, 0.8333, 0.1093], ["Si", 0.1667, 1.0, 0.1093], ["Si", 0.3333, 0.3333, 0.1093], ["Si", 0.5, 0.6667, 0.1093], ["Si", 0.5, 0.1667, 0.1093], ["Si", 0.6667, 0.5, 0.1093], ["Si", 0.8333, 0.8333, 0.1093], ["Si", 0.6667, 1.0, 0.1093], ["Si", 0.8333, 0.3333, 0.1093], ["Si", 0.0, 0.6667, 0.1093], ["Si", 0.0, 0.1667, 0.1093], ["C", 0.1667, 0.6667, 0.123], ["C", 0.3333, 0.0, 0.123], ["C", 0.1667, 0.1667, 0.123], ["C", 0.3333, 0.5, 0.123], ["C", 0.5, 0.8333, 0.123], ["C", 0.5, 0.3333, 0.123], ["C", 0.6667, 0.6667, 0.123], ["C", 0.8333, 0.0, 0.123], ["C", 0.6667, 0.1667, 0.123], ["C", 0.8333, 0.5, 0.123], ["C", 0.0, 0.8333, 0.123], ["C", 0.0, 0.3333, 0.123], ["Si", 0.1667, 0.6667, 0.1639], ["Si", 0.3333, 0.0, 0.1639], ["Si", 0.1667, 0.1667, 0.1639], ["Si", 0.3333, 0.5, 0.1639], ["Si", 0.5, 0.8333, 0.1639], ["Si", 0.5, 0.3333, 0.1639], ["Si", 0.6667, 0.6667, 0.1639], ["Si", 0.8333, 0.0, 0.1639], ["Si", 0.6667, 0.1667, 0.1639], ["Si", 0.8333, 0.5, 0.1639], ["Si", 0.0, 0.8333, 0.1639], ["Si", 0.0, 0.3333, 0.1639], ["C", 1.0, 0.5, 0.1775], ["C", 0.1667, 0.8333, 0.1775], ["C", 0.0, 0.0, 0.1775], ["C", 0.1667, 0.3333, 0.1775], ["C", 0.3333, 0.6667, 0.1775], ["C", 0.3333, 0.1667, 0.1775], ["C", 0.5, 0.5, 0.1775], ["C", 0.6667, 0.8333, 0.1775], ["C", 0.5, 1.0, 0.1775], ["C", 0.6667, 0.3333, 0.1775], ["C", 0.8333, 0.6667, 0.1775], ["C", 0.8333, 0.1667, 0.1775], ["Si", 1.0, 0.5, 0.2186], ["Si", 0.1667, 0.8333, 0.2186], ["Si", 0.0, 0.0, 0.2186], ["Si", 0.1667, 0.3333, 0.2186], ["Si", 0.3333, 0.6667, 0.2186], ["Si", 0.3333, 0.1667, 0.2186], ["Si", 0.5, 0.5, 0.2186], ["Si", 0.6667, 0.8333, 0.2186], ["Si", 0.5, 1.0, 0.2186], ["Si", 0.6667, 0.3333, 0.2186], ["Si", 0.8333, 0.6667, 0.2186], ["Si", 0.8333, 0.1667, 0.2186], ["C", 0.1667, 0.6667, 0.2323], ["C", 0.3333, 0.0, 0.2323], ["C", 0.1667, 0.1667, 0.2323], ["C", 0.3333, 0.5, 0.2323], ["C", 0.5, 0.8333, 0.2323], ["C", 0.5, 0.3333, 0.2323], ["C", 0.6667, 0.6667, 0.2323], ["C", 0.8333, 0.0, 0.2323], ["C", 0.6667, 0.1667, 0.2323], ["C", 0.8333, 0.5, 0.2323], ["C", 0.0, 0.8333, 0.2323], ["C", 0.0, 0.3333, 0.2323], ["H", 0.1667, 0.6667, 0.2555], ["H", 0.3333, 0.0, 0.2555], ["H", 0.1667, 0.1667, 0.2555], ["H", 0.3333, 0.5, 0.2555], ["H", 0.5, 0.8333, 0.2555], ["H", 0.5, 0.3333, 0.2555], ["H", 0.6667, 0.6667, 0.2555], ["H", 0.8333, 0.0, 0.2555], ["H", 0.6667, 0.1667, 0.2555], ["H", 0.8333, 0.5, 0.2555], ["H", 0.0, 0.8333, 0.2555], ["H", 0.0, 0.3333, 0.2555], ["O", 0.3036, 0.9453, 0.9199], ["O", 0.66, 0.4427, 0.714], ["O", 0.7244, 0.1697, 0.7961], ["Si", 0.1802, 0.9613, 0.7491], ["B", 0.1259, 0.4066, 0.8204], ["Si", 0.0033, 0.8413, 0.9538], ["O", 0.8127, 0.5668, 0.7595], ["O", 0.4319, 0.5209, 0.7644], ["Si", 0.3767, 0.5354, 0.7958], ["O", 0.0258, 0.5047, 0.6303], ["O", 0.3741, 0.3096, 0.8715], ["O", 0.4732, 0.9384, 0.8238], ["Si", 0.4014, 0.8624, 0.7305], ["Si", 0.5074, 0.996, 0.8572], ["O", 0.0017, 0.4121, 0.8182], ["O", 0.3062, 0.6407, 0.9647], ["O", 0.0728, 0.3347, 0.7185], ["Si", 0.733, 0.4105, 0.7422], ["O", 0.4108, 0.6989, 0.8002], ["O", 0.3196, 0.1402, 0.9641], ["O", 0.4676, 0.2131, 0.9183], ["O", 0.0064, 0.8585, 0.9195], ["O", 0.4905, 0.968, 0.6336], ["O", 0.723, 0.7165, 0.9139], ["Si", 0.432, 0.5843, 0.7326], ["O", 0.8315, 0.3373, 0.7336], ["O", 0.2256, 0.6701, 0.9133], ["B", 0.9757, 0.1465, 0.8998], ["Si", 0.8084, 0.0784, 0.7995], ["Si", 0.8915, 0.7333, 0.7478], ["O", 0.6577, 0.6268, 0.6738], ["O", 0.1745, 0.2229, 0.6774], ["O", 0.8651, 0.7132, 0.7127], ["Si", 0.6076, 0.6849, 0.94], ["O", 0.1531, 0.3061, 0.9661], ["O", 0.8285, 0.1934, 0.9642], ["Si", 0.1959, 0.3675, 0.6945], ["Si", 0.1713, 0.5823, 0.6505], ["Si", 0.8748, 0.7478, 0.8987], ["O", 0.4767, 0.176, 0.8117], ["O", 0.6873, 0.3399, 0.9654], ["O", 0.0014, 0.9809, 0.9671], ["Si", 0.8412, 0.1034, 0.8641], ["O", 0.9338, 0.1116, 0.7759], ["B", 0.1462, 0.3053, 0.9368], ["O", 0.0636, 0.1759, 0.9227], ["O", 0.9249, 0.7975, 0.8647], ["O", 0.0922, 0.0437, 0.7365], ["O", 0.8587, 0.6947, 0.966], ["O", 0.2203, 0.4312, 0.9222], ["O", 0.7494, 0.4052, 0.8156], ["O", 0.605, 0.1575, 0.6725], ["O", 0.2023, 0.4345, 0.7951], ["Si", 0.1704, 0.1849, 0.6433], ["O", 0.8118, 0.1615, 0.6314], ["O", 0.4375, 0.4805, 0.8226], ["O", 0.9589, 0.2447, 0.883], ["Si", 0.297, 0.0872, 0.8104], ["O", 0.8704, 0.5958, 0.9043], ["O", 0.6014, 0.6628, 0.7243], ["O", 0.4272, 0.863, 0.8795], ["O", 0.0297, 0.0349, 0.631], ["O", 0.9931, 0.6568, 0.8269], ["Si", 0.8039, 0.4358, 0.892], ["O", 0.6666, 0.8033, 0.6301], ["Si", 0.3145, 0.3435, 0.8416], ["Si", 0.899, 0.2569, 0.7141], ["Si", 0.6936, 0.6066, 0.706], ["Si", 0.6643, 0.6554, 0.6405], ["O", 0.6146, 0.299, 0.7648], ["O", 0.0554, 0.8007, 0.7586], ["O", 0.3127, 0.1813, 0.6305], ["O", 0.1805, 0.9377, 0.8276], ["O", 0.4803, 0.9157, 0.6983], ["O", 0.8956, 0.441, 0.8643], ["Si", 0.2787, 0.8207, 0.897], ["Si", 0.9089, 0.4816, 0.8306], ["O", 0.3494, 0.4473, 0.7109], ["O", 0.8126, 0.3345, 0.9172], ["O", 0.2694, 0.0549, 0.7764], ["O", 0.3128, 0.6544, 0.6293], ["O", 0.4886, 0.0304, 0.9628], ["Si", 0.7544, 0.2417, 0.6538], ["O", 0.4789, 0.9182, 0.7629], ["O", 0.1416, 0.8318, 0.9665], ["O", 0.6422, 0.3798, 0.8801], ["O", 0.2503, 0.2006, 0.8216], ["O", 0.667, 0.8206, 0.9629], ["O", 0.8792, 0.009, 0.888], ["O", 0.8573, 0.0879, 0.7228], ["O", 0.1746, 0.7125, 0.6697], ["Si", 0.8269, 0.3368, 0.9517], ["O", 0.8856, 0.1001, 0.8309], ["O", 0.8113, 0.6625, 0.6283], ["O", 0.8423, 0.8534, 0.7553], ["O", 0.3636, 0.6918, 0.7312], ["O", 0.4721, 0.6699, 0.9214], ["Si", 0.479, 0.2501, 0.884], ["O", 0.713, 0.3387, 0.6318], ["Si", 0.6381, 0.2603, 0.7976], ["Si", 0.3053, 0.601, 0.9308], ["Si", 0.933, 0.0258, 0.7463], ["O", 0.5367, 0.5391, 0.9619], ["O", 0.1575, 0.7911, 0.8734], ["Si", 0.5084, 0.8697, 0.7951], ["O", 0.8706, 0.2868, 0.6804], ["O", 0.974, 0.4763, 0.9647], ["O", 0.148, 0.832, 0.6295], ["O", 0.4495, 0.1072, 0.8656], ["O", 0.2855, 0.9221, 0.7298], ["O", 0.1886, 0.4799, 0.6727], ["O", 0.677, 0.9123, 0.7967], ["B", 0.2056, 0.8388, 0.6561], ["Si", 0.3958, 0.08, 0.9415], ["O", 0.1807, 0.3777, 0.8451], ["Si", 0.4693, 0.9979, 0.6686], ["Si", 0.0634, 0.8008, 0.8474], ["O", 0.1655, 0.3191, 0.6274], ["O", 0.3042, 0.9691, 0.6682], ["O", 0.6791, 0.0771, 0.864], ["O", 0.5172, 0.5172, 0.628]]}, "definitions": "The barrier for holes is the channel's valence edge less the insulator's, and that for electrons is the insulator's conduction edge less the channel's. By our own rule, the glass's valence edge passes over one filled level for every 20 anions, which in oxides usually puts it 0.2 to 0.7 eV under the highest, and with nitrogen can put it further. Its conduction edge passes over up to as many empty levels that are spread over fewer than ten atoms.", "run_times": ["r²SCAN and HSE06 on the channel's crystal (8 atoms): 8 s on 16 vCPUs (Intel Xeon).", "melt, quench and vibrations of the glass with PET-MAD, 6 runs (118 atoms): 2,269 to 2,342 s each on 4 vCPUs (AMD EPYC).", "r²SCAN relaxation of the glass in the DFT code, 6 runs (118 atoms): 123 to 298 s each on 16 vCPUs (AMD EPYC).", "levels of the glass in the DFT code, once with HSE06 and twice with dielectric-dependent PBE0, 6 runs (118 atoms): 240 to 403 s each on 16 vCPUs (AMD EPYC, Intel Xeon).", "melt and quench of the insulator on the channel with PET-MAD, 10 runs (289 atoms): 617 to 1,754 s each on 16 vCPUs (AMD EPYC, Intel Xeon).", "r²SCAN relaxation of the stack in the DFT code, 10 runs (385 atoms): 186 to 475 s each on 16 vCPUs (Intel Xeon)."]}